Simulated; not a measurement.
{"formula": "K2PdSe10", "space_group": "Pbam", "property": "the band gap as a Kohn–Sham gap plus an explicit derivative discontinuity", "method": {"name": "the GLLB-SC potential, starting from the crystal as relaxed in r²SCAN+rVV10", "program": "GPAW 26.7.0", "run_in": "GLLB-SC", "in_general": "Kuisma and colleagues' potential (2010) models exact exchange, and jumps when an electron is added. It runs self-consistently on the ground state's structure, in any antiferromagnetic order, without spin–orbit coupling. Against measured gaps (Tran and Blaha's list, 2017), at measured cells, ours err by 0.35 eV without bias for 29 common s–p semiconductors. They average 0.8 eV too high for 19 wide-gap insulators, and 0.9 too low for four copper(I) compounds. GPAW gives the levels and the discontinuity, and our own scripts find the band edges. Any check in JDFTx uses pseudopotentials from an atomic solver of our own, since it can't read GPAW's files."}, "values": {"band_gap_in_GLLB-SC_in_eV": 1.57, "excess_of_the_least_direct_gap_over_the_band_gap_in_GLLB-SC_in_eV": 0}, "structure": {"cell": {"a": 8.32, "b": 16.477, "c": 10.994}, "sites": [["K", "4g", 0.2234, 0.1222, 0], ["K", "4h", 0.2428, 0.387, 0.5], ["Pd", "4e", 0, 0, 0.2513], ["Se", "4g", 0.1443, 0.409, 0], ["Se", "4h", 0.1758, 0.1779, 0.5], ["Se", "8i", 0.0337, 0.8535, 0.2315], ["Se", "8i", 0.1539, 0.6516, 0.3318], ["Se", "8i", 0.2011, 0.3238, 0.1673], ["Se", "8i", 0.2085, 0.5167, 0.2701]], "relaxed_in": "r²SCAN+rVV10", "starting_structure": "a measured one from the Crystallography Open Database"}, "notes_on_the_results": {"notes": ["Band gap in GLLB-SC, by GPAW, on the structure that r²SCAN+rVV10 gave: 1.57 eV, direct, at Γ.", "The Kohn–Sham levels lie 1.10 eV apart, and the derivative discontinuity raises the empty ones by 0.47 eV.", "Band gap in r²SCAN+rVV10 itself, by our DFT code in the ground state: 1.00 eV, direct, at Γ."]}, "run_times": {"this_calculation": ["GPAW, GLLB-SC ground state and band-edge search (52 atoms, 8 k-points): 3.1 h on 16 vCPUs (AMD EPYC)."]}}